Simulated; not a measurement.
{"material": "amorphous Si₀.₈Al₀.₂N₁.₂₇ on GaN", "family": "amorphous insulators on GaN and silicon carbide", "design": {"channel": "GaN", "host": "Si", "guest": "Al", "share": 0.2, "nitrogen": 1}, "what": "one periodic stack of amorphous Si₀.₈Al₀.₂N₁.₂₇ and GaN(0001), with two interfaces", "formula": "Al13Ga120H18N207Si51", "method": "Quenched from the melt with the learned potential PET-MAD, and partly relaxed in r²SCAN with the channel's inner planes held. The barriers use this stack's line-up, HSE06 edges for the channel, and dielectric-dependent PBE0 edges for the vibrating glass. The channel is two mirrored halves, whose backs are capped with hydrogen and face each other across a gap.", "check_against_measurements": {"summary": "Barriers for holes were compared with 18 photoemission values from three groups, mostly of simple oxides on GaN. A change of insulator within one group's values was 0.63 eV off, against 1.03 eV for predicting no change, but among the metal oxides alone it was hardly better than predicting no change. Barriers for electrons failed the same check (1.6 eV off, no better than no change), and oxynitrides, the interface's own dipole and the other properties are unchecked.", "properties": {"barrier for holes": {"bar": "missed, with an error in a change of 0.63 eV, where 0.5 was allowed and predicting no change gives 1.03", "least_change_taken_as_resolved": "0.65 eV"}}, "failed": {"barrier for electrons": "an error in a change of 1.63 eV, against a bar of 0.50 and 1.60 for predicting no change"}}, "known_limit": "Against 12 measured cases on GaN and SiC, ten of this method's conduction edges were within about 0.8 eV, as often high as low. MgO's was about 3 eV too low, and that of an oxide of Al and Ti 1.5 eV too high. So a change in the barrier for electrons between insulators was no better than predicting none.", "caveats": ["By our own rule, a cell is partly crystallised if its cations' strongest Bragg peak is over half a perfect crystal's. Glassy ones have 0.15 to 0.4 of it, and some lie between.", "The hybrid's gaps of these glasses can miss those of real films by about 2 eV either way. Silica's is 9.9 eV against a measured 8.9 (Afanas'ev and Stesmans, 2000), and MgO's barriers on GaN are 2.3 eV for holes and 0.1 for electrons, against a measured 1.2 and 2.8 (Supardan and colleagues, 2019)."], "against_photoemission": "This very pair wasn't compared. In the check's Si₃N₄ on GaN, the barrier for holes is 0.53 eV above one group's measured value. This design may miss by another amount.", "quench_ps": 13.8, "partly_crystallised": false, "strongest_bragg_peak_of_the_cations": 0.191, "barriers_ev": {"electrons": 0.965, "holes": 0.785}, "r2scan_gap_at_one_k_point_ev": 1.043, "largest_force_left_ev_angstrom": 0.299, "structure_from_learned_potential": {"lattice_angstrom": [[9.567, 5.524, 0.0], [-9.567, 5.524, 0.0], [0.0, 0.0, 47.28]], "sites_fractional": [["Ga", 0.0189, 0.5041, 0.5968], ["Ga", 0.167, 0.8325, 0.5972], ["Ga", 0.9996, 0.0031, 0.5951], ["Ga", 0.1773, 0.3322, 0.5914], ["Ga", 0.3552, 0.6754, 0.5905], ["Ga", 0.3288, 0.1571, 0.5934], ["Ga", 0.5003, 0.4953, 0.5927], ["Ga", 0.6763, 0.8363, 0.5931], ["Ga", 0.501, 0.9926, 0.5932], ["Ga", 0.6564, 0.3246, 0.5963], ["Ga", 0.8346, 0.6649, 0.5884], ["Ga", 0.8338, 0.1627, 0.5978], ["N", 0.177, 0.6719, 0.5807], ["N", 0.334, 0.9906, 0.5793], ["N", 0.1664, 0.1614, 0.5788], ["N", 0.3412, 0.503, 0.5767], ["N", 0.5146, 0.8403, 0.5776], ["N", 0.4958, 0.3272, 0.5791], ["N", 0.6706, 0.6673, 0.5785], ["N", 0.8381, 0.004, 0.5799], ["N", 0.6702, 0.1662, 0.5817], ["N", 0.8378, 0.4954, 0.5843], ["N", 0.0017, 0.8344, 0.5806], ["N", 0.0014, 0.3305, 0.5823], ["Ga", 0.1681, 0.6684, 0.5393], ["Ga", 0.3333, 0.9982, 0.5387], ["Ga", 0.167, 0.1659, 0.5383], ["Ga", 0.3343, 0.5003, 0.5371], ["Ga", 0.5017, 0.8347, 0.5374], ["Ga", 0.4989, 0.3323, 0.5386], ["Ga", 0.6657, 0.6671, 0.5376], ["Ga", 0.8343, 0.0012, 0.539], ["Ga", 0.6676, 0.1663, 0.5398], ["Ga", 0.8337, 0.4973, 0.5393], ["Ga", 0.0024, 0.8357, 0.5387], ["Ga", 0.9993, 0.3322, 0.5399], ["N", 0.0, 0.5, 0.525], ["N", 0.1667, 0.8333, 0.525], ["N", 0.0, 0.0, 0.525], ["N", 0.1667, 0.3333, 0.525], ["N", 0.3333, 0.6667, 0.525], ["N", 0.3333, 0.1667, 0.525], ["N", 0.5, 0.5, 0.525], ["N", 0.6667, 0.8333, 0.525], ["N", 0.5, 0.0, 0.525], ["N", 0.6667, 0.3333, 0.525], ["N", 0.8333, 0.6667, 0.525], ["N", 0.8333, 0.1667, 0.525], ["Ga", 0.0, 0.5, 0.4836], ["Ga", 0.1667, 0.8333, 0.4836], ["Ga", 0.0, 0.0, 0.4836], ["Ga", 0.1667, 0.3333, 0.4836], ["Ga", 0.3333, 0.6667, 0.4836], ["Ga", 0.3333, 0.1667, 0.4836], ["Ga", 0.5, 0.5, 0.4836], ["Ga", 0.6667, 0.8333, 0.4836], ["Ga", 0.5, 0.0, 0.4836], ["Ga", 0.6667, 0.3333, 0.4836], ["Ga", 0.8333, 0.6667, 0.4836], ["Ga", 0.8333, 0.1667, 0.4836], ["N", 0.1667, 0.6667, 0.47], ["N", 0.3333, 1.0, 0.47], ["N", 0.1667, 0.1667, 0.47], ["N", 0.3333, 0.5, 0.47], ["N", 0.5, 0.8333, 0.47], ["N", 0.5, 0.3333, 0.47], ["N", 0.6667, 0.6667, 0.47], ["N", 0.8333, 1.0, 0.47], ["N", 0.6667, 0.1667, 0.47], ["N", 0.8333, 0.5, 0.47], ["N", 0.0, 0.8333, 0.47], ["N", 1.0, 0.3333, 0.47], ["Ga", 0.1667, 0.6667, 0.4286], ["Ga", 0.3333, 1.0, 0.4286], ["Ga", 0.1667, 0.1667, 0.4286], ["Ga", 0.3333, 0.5, 0.4286], ["Ga", 0.5, 0.8333, 0.4286], ["Ga", 0.5, 0.3333, 0.4286], ["Ga", 0.6667, 0.6667, 0.4286], ["Ga", 0.8333, 1.0, 0.4286], ["Ga", 0.6667, 0.1667, 0.4286], ["Ga", 0.8333, 0.5, 0.4286], ["Ga", 0.0, 0.8333, 0.4286], ["Ga", 1.0, 0.3333, 0.4286], ["N", 0.0, 0.5, 0.4151], ["N", 0.1667, 0.8333, 0.4151], ["N", 0.0, 0.0, 0.4151], ["N", 0.1667, 0.3333, 0.4151], ["N", 0.3333, 0.6667, 0.4151], ["N", 0.3333, 0.1667, 0.4151], ["N", 0.5, 0.5, 0.4151], ["N", 0.6667, 0.8333, 0.4151], ["N", 0.5, 0.0, 0.4151], ["N", 0.6667, 0.3333, 0.4151], ["N", 0.8333, 0.6667, 0.4151], ["N", 0.8333, 0.1667, 0.4151], ["Ga", 0.0, 0.5, 0.3737], ["Ga", 0.1667, 0.8333, 0.3737], ["Ga", 0.0, 0.0, 0.3737], ["Ga", 0.1667, 0.3333, 0.3737], ["Ga", 0.3333, 0.6667, 0.3737], ["Ga", 0.3333, 0.1667, 0.3737], ["Ga", 0.5, 0.5, 0.3737], ["Ga", 0.6667, 0.8333, 0.3737], ["Ga", 0.5, 0.0, 0.3737], ["Ga", 0.6667, 0.3333, 0.3737], ["Ga", 0.8333, 0.6667, 0.3737], ["Ga", 0.8333, 0.1667, 0.3737], ["N", 0.1667, 0.6667, 0.3602], ["N", 0.3333, 1.0, 0.3602], ["N", 0.1667, 0.1667, 0.3602], ["N", 0.3333, 0.5, 0.3602], ["N", 0.5, 0.8333, 0.3602], ["N", 0.5, 0.3333, 0.3602], ["N", 0.6667, 0.6667, 0.3602], ["N", 0.8333, 1.0, 0.3602], ["N", 0.6667, 0.1667, 0.3602], ["N", 0.8333, 0.5, 0.3602], ["N", 0.0, 0.8333, 0.3602], ["N", 1.0, 0.3333, 0.3602], ["H", 0.3333, 1.0, 0.3386], ["H", 0.1667, 0.1667, 0.3386], ["H", 0.3333, 0.5, 0.3386], ["H", 0.5, 0.8333, 0.3386], ["H", 0.6667, 0.6667, 0.3386], ["H", 0.6667, 0.1667, 0.3386], ["H", 0.8333, 0.5, 0.3386], ["H", 0.0, 0.8333, 0.3386], ["H", 1.0, 0.3333, 0.3386], ["Ga", 0.999, 0.4999, 0.0005], ["Ga", 0.1659, 0.8333, 0.0018], ["Ga", 0.0031, 0.0022, 0.9974], ["Ga", 0.1749, 0.3396, 0.9978], ["Ga", 0.3298, 0.664, 0.0009], ["Ga", 0.3331, 0.1654, 0.0027], ["Ga", 0.5056, 0.4976, 0.0003], ["Ga", 0.6658, 0.8377, 0.9961], ["Ga", 0.4971, 0.0023, 0.0019], ["Ga", 0.6695, 0.3324, 0.9978], ["Ga", 0.8345, 0.6659, 0.0011], ["Ga", 0.8366, 0.1703, 0.9978], ["N", 0.1666, 0.6668, 0.0142], ["N", 0.3294, 0.9981, 0.0157], ["N", 0.1646, 0.169, 0.0132], ["N", 0.339, 0.504, 0.014], ["N", 0.4997, 0.8322, 0.0126], ["N", 0.5035, 0.329, 0.0153], ["N", 0.6674, 0.6734, 0.0124], ["N", 0.833, 0.0003, 0.011], ["N", 0.6681, 0.1653, 0.0133], ["N", 0.8338, 0.4992, 0.0149], ["N", 0.001, 0.8365, 0.0142], ["N", 0.0049, 0.3337, 0.0128], ["Ga", 0.1663, 0.6664, 0.0553], ["Ga", 0.3328, 0.9999, 0.0561], ["Ga", 0.1655, 0.167, 0.0544], ["Ga", 0.3339, 0.4999, 0.0549], ["Ga", 0.5007, 0.8328, 0.0544], ["Ga", 0.5015, 0.3329, 0.0554], ["Ga", 0.6666, 0.6681, 0.0541], ["Ga", 0.8332, 0.9999, 0.0534], ["Ga", 0.6677, 0.1679, 0.0544], ["Ga", 0.8329, 0.4994, 0.0551], ["Ga", 0.9999, 0.8341, 0.0549], ["Ga", 0.0009, 0.3329, 0.0541], ["N", 0.0, 0.5, 0.0685], ["N", 0.1667, 0.8333, 0.0685], ["N", 0.0, 0.0, 0.0685], ["N", 0.1667, 0.3333, 0.0685], ["N", 0.3333, 0.6667, 0.0685], ["N", 0.3333, 0.1667, 0.0685], ["N", 0.5, 0.5, 0.0685], ["N", 0.6667, 0.8333, 0.0685], ["N", 0.5, 0.0, 0.0685], ["N", 0.6667, 0.3333, 0.0685], ["N", 0.8333, 0.6667, 0.0685], ["N", 0.8333, 0.1667, 0.0685], ["Ga", 0.0, 0.5, 0.1099], ["Ga", 0.1667, 0.8333, 0.1099], ["Ga", 0.0, 0.0, 0.1099], ["Ga", 0.1667, 0.3333, 0.1099], ["Ga", 0.3333, 0.6667, 0.1099], ["Ga", 0.3333, 0.1667, 0.1099], ["Ga", 0.5, 0.5, 0.1099], ["Ga", 0.6667, 0.8333, 0.1099], ["Ga", 0.5, 0.0, 0.1099], ["Ga", 0.6667, 0.3333, 0.1099], ["Ga", 0.8333, 0.6667, 0.1099], ["Ga", 0.8333, 0.1667, 0.1099], ["N", 0.1667, 0.6667, 0.1234], ["N", 0.3333, 1.0, 0.1234], ["N", 0.1667, 0.1667, 0.1234], ["N", 0.3333, 0.5, 0.1234], ["N", 0.5, 0.8333, 0.1234], ["N", 0.5, 0.3333, 0.1234], ["N", 0.6667, 0.6667, 0.1234], ["N", 0.8333, 1.0, 0.1234], ["N", 0.6667, 0.1667, 0.1234], ["N", 0.8333, 0.5, 0.1234], ["N", 0.0, 0.8333, 0.1234], ["N", 1.0, 0.3333, 0.1234], ["Ga", 0.1667, 0.6667, 0.1648], ["Ga", 0.3333, 1.0, 0.1648], ["Ga", 0.1667, 0.1667, 0.1648], ["Ga", 0.3333, 0.5, 0.1648], ["Ga", 0.5, 0.8333, 0.1648], ["Ga", 0.5, 0.3333, 0.1648], ["Ga", 0.6667, 0.6667, 0.1648], ["Ga", 0.8333, 1.0, 0.1648], ["Ga", 0.6667, 0.1667, 0.1648], ["Ga", 0.8333, 0.5, 0.1648], ["Ga", 0.0, 0.8333, 0.1648], ["Ga", 1.0, 0.3333, 0.1648], ["N", 0.0, 0.5, 0.1783], ["N", 0.1667, 0.8333, 0.1783], ["N", 0.0, 0.0, 0.1783], ["N", 0.1667, 0.3333, 0.1783], ["N", 0.3333, 0.6667, 0.1783], ["N", 0.3333, 0.1667, 0.1783], ["N", 0.5, 0.5, 0.1783], ["N", 0.6667, 0.8333, 0.1783], ["N", 0.5, 0.0, 0.1783], ["N", 0.6667, 0.3333, 0.1783], ["N", 0.8333, 0.6667, 0.1783], ["N", 0.8333, 0.1667, 0.1783], ["Ga", 0.0, 0.5, 0.2197], ["Ga", 0.1667, 0.8333, 0.2197], ["Ga", 0.0, 0.0, 0.2197], ["Ga", 0.1667, 0.3333, 0.2197], ["Ga", 0.3333, 0.6667, 0.2197], ["Ga", 0.3333, 0.1667, 0.2197], ["Ga", 0.5, 0.5, 0.2197], ["Ga", 0.6667, 0.8333, 0.2197], ["Ga", 0.5, 0.0, 0.2197], ["Ga", 0.6667, 0.3333, 0.2197], ["Ga", 0.8333, 0.6667, 0.2197], ["Ga", 0.8333, 0.1667, 0.2197], ["N", 0.1667, 0.6667, 0.2333], ["N", 0.3333, 1.0, 0.2333], ["N", 0.1667, 0.1667, 0.2333], ["N", 0.3333, 0.5, 0.2333], ["N", 0.5, 0.8333, 0.2333], ["N", 0.5, 0.3333, 0.2333], ["N", 0.6667, 0.6667, 0.2333], ["N", 0.8333, 1.0, 0.2333], ["N", 0.6667, 0.1667, 0.2333], ["N", 0.8333, 0.5, 0.2333], ["N", 0.0, 0.8333, 0.2333], ["N", 1.0, 0.3333, 0.2333], ["H", 0.3333, 1.0, 0.2548], ["H", 0.1667, 0.1667, 0.2548], ["H", 0.3333, 0.5, 0.2548], ["H", 0.5, 0.8333, 0.2548], ["H", 0.6667, 0.6667, 0.2548], ["H", 0.6667, 0.1667, 0.2548], ["H", 0.8333, 0.5, 0.2548], ["H", 0.0, 0.8333, 0.2548], ["H", 1.0, 0.3333, 0.2548], ["N", 0.6595, 0.4938, 0.9087], ["N", 0.8115, 0.6708, 0.7047], ["N", 0.0053, 0.9664, 0.9585], ["N", 0.1691, 0.2965, 0.8626], ["N", 0.3257, 0.1529, 0.9621], ["N", 0.3692, 0.1917, 0.8649], ["N", 0.3744, 0.3079, 0.6701], ["N", 0.7208, 0.358, 0.9592], ["Si", 0.0005, 0.9941, 0.9232], ["N", 0.1068, 0.5443, 0.635], ["Si", 0.1446, 0.8645, 0.8256], ["Si", 0.1209, 0.4374, 0.8324], ["N", 0.3086, 0.9452, 0.7537], ["Si", 0.8366, 0.7879, 0.7308], ["Si", 0.3021, 0.5189, 0.9383], ["Si", 0.4877, 0.9939, 0.8971], ["N", 0.1741, 0.0273, 0.8218], ["N", 0.4094, 0.6985, 0.7196], ["Si", 0.5637, 0.7661, 0.7024], ["Al", 0.1236, 0.847, 0.7426], ["Al", 0.4177, 0.9105, 0.6758], ["N", 0.845, 0.1936, 0.9575], ["Si", 0.7666, 0.2236, 0.8872], ["N", 0.7208, 0.4761, 0.7813], ["N", 0.8899, 0.0238, 0.691], ["N", 0.2523, 0.3742, 0.96], ["N", 0.0138, 0.0194, 0.6353], ["N", 0.3693, 0.0449, 0.9134], ["Si", 0.4518, 0.8422, 0.947], ["N", 0.0346, 0.6639, 0.7588], ["N", 0.3219, 0.2076, 0.7741], ["Si", 0.413, 0.6441, 0.8045], ["Si", 0.633, 0.5639, 0.6999], ["Si", 0.751, 0.9984, 0.7128], ["Si", 0.6445, 0.2986, 0.7945], ["Al", 0.0414, 0.4193, 0.6738], ["N", 0.3065, 0.6678, 0.9563], ["N", 0.5246, 0.4518, 0.9632], ["Si", 0.5065, 0.488, 0.9008], ["Si", 0.9422, 0.0987, 0.6562], ["N", 0.1236, 0.8476, 0.8624], ["N", 0.4301, 0.0815, 0.6792], ["N", 0.988, 0.8332, 0.9136], ["N", 0.4632, 0.5916, 0.9207], ["N", 0.6008, 0.9235, 0.6846], ["N", 0.3213, 0.6883, 0.778], ["Si", 0.9435, 0.325, 0.7934], ["Si", 0.3227, 0.1569, 0.899], ["N", 0.9622, 0.5469, 0.6751], ["N", 0.5086, 0.9857, 0.6358], ["Si", 0.6686, 0.3936, 0.7432], ["N", 0.8058, 0.7206, 0.7654], ["N", 0.0025, 0.3589, 0.7601], ["Si", 0.0635, 0.4927, 0.8966], ["Si", 0.2384, 0.3379, 0.662], ["Si", 0.6633, 0.1107, 0.7668], ["N", 0.5798, 0.2798, 0.6336], ["N", 0.8448, 0.1525, 0.8679], ["N", 0.2462, 0.3827, 0.6274], ["N", 0.1018, 0.6539, 0.9105], ["Si", 0.3893, 0.1288, 0.753], ["Al", 0.1416, 0.6587, 0.7913], ["N", 0.4411, 0.8361, 0.9112], ["N", 0.2644, 0.5032, 0.6735], ["N", 0.106, 0.1934, 0.7289], ["Si", 0.5426, 0.3914, 0.6521], ["N", 0.9927, 0.7096, 0.8121], ["N", 0.8107, 0.1147, 0.6392], ["Si", 0.3338, 0.1553, 0.689], ["N", 0.1075, 0.4812, 0.7139], ["N", 0.5135, 0.611, 0.7814], ["N", 0.8892, 0.598, 0.8718], ["N", 0.3555, 0.1944, 0.7237], ["N", 0.6761, 0.8252, 0.8809], ["Si", 0.7638, 0.4578, 0.8886], ["N", 0.5352, 0.9846, 0.7887], ["Si", 0.1138, 0.3519, 0.7363], ["Al", 0.5593, 0.7007, 0.8563], ["Al", 0.9807, 0.5782, 0.8409], ["N", 0.8662, 0.0217, 0.9153], ["N", 0.5742, 0.2224, 0.7593], ["Al", 0.1209, 0.0178, 0.8591], ["N", 0.6801, 0.3004, 0.8705], ["N", 0.0105, 0.9115, 0.7311], ["N", 0.292, 0.493, 0.8226], ["Si", 0.3343, 0.3918, 0.8448], ["Si", 0.3705, 0.3206, 0.952], ["N", 0.0177, 0.5019, 0.9602], ["Si", 0.9883, 0.1746, 0.8486], ["N", 0.1545, 0.8236, 0.9586], ["Si", 0.654, 0.967, 0.6469], ["N", 0.1083, 0.8127, 0.6382], ["N", 0.8084, 0.4298, 0.7239], ["N", 0.629, 0.8783, 0.9518], ["N", 0.8431, 0.6645, 0.9616], ["Si", 0.7525, 0.0523, 0.9361], ["N", 0.4969, 0.7667, 0.8294], ["N", 0.4388, 0.9682, 0.9638], ["N", 0.0761, 0.5012, 0.861], ["N", 0.3007, 0.0836, 0.6307], ["N", 0.5627, 0.5267, 0.6309], ["Si", 0.1036, 0.6778, 0.6568], ["Si", 0.37, 0.8726, 0.7786], ["Al", 0.6946, 0.5021, 0.9478], ["N", 0.3645, 0.3253, 0.9126], ["N", 0.9515, 0.0096, 0.8568], ["Si", 0.1374, 0.66, 0.9462], ["Al", 0.5761, 0.7776, 0.9135], ["Si", 0.5188, 0.1917, 0.8537], ["N", 0.2481, 0.7421, 0.6808], ["N", 0.0288, 0.4927, 0.8094], ["Si", 0.3259, 0.0101, 0.949], ["N", 0.5866, 0.4906, 0.7357], ["Si", 0.4612, 0.114, 0.6436], ["Al", 0.3906, 0.6035, 0.7523], ["Al", 0.9809, 0.4884, 0.7389], ["N", 0.2733, 0.8347, 0.8111], ["N", 0.5613, 0.644, 0.6806], ["N", 0.7648, 0.2437, 0.7924], ["N", 0.1679, 0.431, 0.9121], ["N", 0.7039, 0.8285, 0.7253], ["Si", 0.5521, 0.6664, 0.6436], ["Si", 0.636, 0.5826, 0.7682], ["Si", 0.984, 0.8049, 0.9498], ["N", 0.144, 0.1148, 0.9034], ["N", 0.0614, 0.2606, 0.6684], ["N", 0.2833, 0.4203, 0.7467], ["N", 0.4969, 0.0257, 0.8605], ["Si", 0.2733, 0.2631, 0.7446], ["N", 0.7305, 0.0868, 0.7383], ["N", 0.1568, 0.0408, 0.6828], ["N", 0.6531, 0.4461, 0.6805], ["Si", 0.0271, 0.7405, 0.8896], ["N", 0.0152, 0.266, 0.8187], ["Al", 0.4737, 0.9195, 0.8282], ["Si", 0.1912, 0.2964, 0.8991], ["Si", 0.2587, 0.5363, 0.6382], ["Si", 0.1396, 0.9831, 0.6473], ["Si", 0.8247, 0.5262, 0.6932], ["Si", 0.0422, 0.047, 0.7078], ["Si", 0.2651, 0.6141, 0.6987], ["Al", 0.3279, 0.189, 0.8121], ["N", 0.6607, 0.094, 0.9105], ["Si", 0.8623, 0.3559, 0.9473], ["N", 0.6748, 0.8332, 0.6337], ["N", 0.4762, 0.5111, 0.8651], ["N", 0.8773, 0.3799, 0.9079], ["N", 0.4089, 0.6751, 0.6297], ["Si", 0.8966, 0.6515, 0.7814], ["N", 0.5189, 0.2367, 0.819], ["Si", 0.8202, 0.9861, 0.8796]]}, "structure_after_r2scan": {"lattice_angstrom": [[9.567, 5.524, 0.0], [-9.567, 5.524, 0.0], [0.0, 0.0, 47.28]], "sites_fractional": [["Ga", 0.0152, 0.5024, 0.5966], ["Ga", 0.1637, 0.8305, 0.5968], ["Ga", 0.997, 0.0029, 0.595], ["Ga", 0.1749, 0.3319, 0.5913], ["Ga", 0.3521, 0.6744, 0.5906], ["Ga", 0.3251, 0.1554, 0.5932], ["Ga", 0.498, 0.4943, 0.5925], ["Ga", 0.6737, 0.8347, 0.5932], ["Ga", 0.498, 0.9913, 0.5933], ["Ga", 0.6529, 0.3229, 0.5963], ["Ga", 0.833, 0.6645, 0.5886], ["Ga", 0.8303, 0.161, 0.5976], ["N", 0.1743, 0.6705, 0.5808], ["N", 0.3318, 0.9898, 0.5794], ["N", 0.1643, 0.1612, 0.5788], ["N", 0.3393, 0.5027, 0.5768], ["N", 0.5121, 0.8394, 0.5777], ["N", 0.4932, 0.3261, 0.5791], ["N", 0.6685, 0.6663, 0.5787], ["N", 0.8351, 0.0025, 0.5799], ["N", 0.6671, 0.1648, 0.5818], ["N", 0.8349, 0.4942, 0.5842], ["N", 0.0002, 0.8343, 0.5806], ["N", 0.9987, 0.3293, 0.5822], ["Ga", 0.1678, 0.6682, 0.5393], ["Ga", 0.3332, 0.9981, 0.5387], ["Ga", 0.1667, 0.1659, 0.5383], ["Ga", 0.3343, 0.5004, 0.5372], ["Ga", 0.5016, 0.8348, 0.5375], ["Ga", 0.4985, 0.3322, 0.5386], ["Ga", 0.6656, 0.667, 0.5378], ["Ga", 0.8339, 0.001, 0.539], ["Ga", 0.6672, 0.1662, 0.5398], ["Ga", 0.8334, 0.4973, 0.5394], ["Ga", 0.002, 0.8357, 0.5387], ["Ga", 0.9989, 0.332, 0.5399], ["N", 0.0, 0.5, 0.525], ["N", 0.1667, 0.8333, 0.525], ["N", 0.0, 0.0, 0.525], ["N", 0.1667, 0.3333, 0.525], ["N", 0.3333, 0.6667, 0.525], ["N", 0.3333, 0.1667, 0.525], ["N", 0.5, 0.5, 0.525], ["N", 0.6667, 0.8333, 0.525], ["N", 0.5, 0.0, 0.525], ["N", 0.6667, 0.3333, 0.525], ["N", 0.8333, 0.6667, 0.525], ["N", 0.8333, 0.1667, 0.525], ["Ga", 0.0, 0.5, 0.4836], ["Ga", 0.1667, 0.8333, 0.4836], ["Ga", 0.0, 0.0, 0.4836], ["Ga", 0.1667, 0.3333, 0.4836], ["Ga", 0.3333, 0.6667, 0.4836], ["Ga", 0.3333, 0.1667, 0.4836], ["Ga", 0.5, 0.5, 0.4836], ["Ga", 0.6667, 0.8333, 0.4836], ["Ga", 0.5, 0.0, 0.4836], ["Ga", 0.6667, 0.3333, 0.4836], ["Ga", 0.8333, 0.6667, 0.4836], ["Ga", 0.8333, 0.1667, 0.4836], ["N", 0.1667, 0.6667, 0.47], ["N", 0.3333, 1.0, 0.47], ["N", 0.1667, 0.1667, 0.47], ["N", 0.3333, 0.5, 0.47], ["N", 0.5, 0.8333, 0.47], ["N", 0.5, 0.3333, 0.47], ["N", 0.6667, 0.6667, 0.47], ["N", 0.8333, 1.0, 0.47], ["N", 0.6667, 0.1667, 0.47], ["N", 0.8333, 0.5, 0.47], ["N", 0.0, 0.8333, 0.47], ["N", 1.0, 0.3333, 0.47], ["Ga", 0.1667, 0.6667, 0.4286], ["Ga", 0.3333, 1.0, 0.4286], ["Ga", 0.1667, 0.1667, 0.4286], ["Ga", 0.3333, 0.5, 0.4286], ["Ga", 0.5, 0.8333, 0.4286], ["Ga", 0.5, 0.3333, 0.4286], ["Ga", 0.6667, 0.6667, 0.4286], ["Ga", 0.8333, 1.0, 0.4286], ["Ga", 0.6667, 0.1667, 0.4286], ["Ga", 0.8333, 0.5, 0.4286], ["Ga", 0.0, 0.8333, 0.4286], ["Ga", 1.0, 0.3333, 0.4286], ["N", 0.0, 0.5, 0.4151], ["N", 0.1667, 0.8333, 0.4151], ["N", 0.0, 0.0, 0.4151], ["N", 0.1667, 0.3333, 0.4151], ["N", 0.3333, 0.6667, 0.4151], ["N", 0.3333, 0.1667, 0.4151], ["N", 0.5, 0.5, 0.4151], ["N", 0.6667, 0.8333, 0.4151], ["N", 0.5, 0.0, 0.4151], ["N", 0.6667, 0.3333, 0.4151], ["N", 0.8333, 0.6667, 0.4151], ["N", 0.8333, 0.1667, 0.4151], ["Ga", 0.0, 0.5, 0.3737], ["Ga", 0.1667, 0.8333, 0.3737], ["Ga", 0.0, 0.0, 0.3737], ["Ga", 0.1667, 0.3333, 0.3737], ["Ga", 0.3333, 0.6667, 0.3737], ["Ga", 0.3333, 0.1667, 0.3737], ["Ga", 0.5, 0.5, 0.3737], ["Ga", 0.6667, 0.8333, 0.3737], ["Ga", 0.5, 0.0, 0.3737], ["Ga", 0.6667, 0.3333, 0.3737], ["Ga", 0.8333, 0.6667, 0.3737], ["Ga", 0.8333, 0.1667, 0.3737], ["N", 0.1667, 0.6667, 0.3602], ["N", 0.3333, 1.0, 0.3602], ["N", 0.1667, 0.1667, 0.3602], ["N", 0.3333, 0.5, 0.3602], ["N", 0.5, 0.8333, 0.3602], ["N", 0.5, 0.3333, 0.3602], ["N", 0.6667, 0.6667, 0.3602], ["N", 0.8333, 1.0, 0.3602], ["N", 0.6667, 0.1667, 0.3602], ["N", 0.8333, 0.5, 0.3602], ["N", 0.0, 0.8333, 0.3602], ["N", 1.0, 0.3333, 0.3602], ["H", 0.3333, 1.0, 0.3386], ["H", 0.1667, 0.1667, 0.3386], ["H", 0.3333, 0.5, 0.3386], ["H", 0.5, 0.8333, 0.3386], ["H", 0.6667, 0.6667, 0.3386], ["H", 0.6667, 0.1667, 0.3386], ["H", 0.8333, 0.5, 0.3386], ["H", 0.0, 0.8333, 0.3386], ["H", 1.0, 0.3333, 0.3386], ["Ga", 0.9967, 0.5002, 0.0007], ["Ga", 0.1629, 0.834, 0.0017], ["Ga", 0.0004, 0.0026, 0.9977], ["Ga", 0.1716, 0.3393, 0.9984], ["Ga", 0.327, 0.6645, 0.0011], ["Ga", 0.331, 0.1664, 0.0028], ["Ga", 0.5028, 0.4981, 0.0005], ["Ga", 0.6629, 0.8381, 0.9971], ["Ga", 0.4938, 0.0034, 0.0015], ["Ga", 0.6678, 0.3327, 0.9984], ["Ga", 0.8317, 0.666, 0.0012], ["Ga", 0.8341, 0.171, 0.9979], ["N", 0.1643, 0.6678, 0.0141], ["N", 0.3267, 0.9986, 0.0155], ["N", 0.1625, 0.1693, 0.0133], ["N", 0.3366, 0.5048, 0.0139], ["N", 0.4965, 0.8334, 0.0124], ["N", 0.5016, 0.3299, 0.0152], ["N", 0.6648, 0.6732, 0.0126], ["N", 0.8311, 0.0013, 0.011], ["N", 0.6656, 0.1651, 0.0132], ["N", 0.8321, 0.4999, 0.015], ["N", 0.9986, 0.8368, 0.0141], ["N", 0.0023, 0.3342, 0.0128], ["Ga", 0.1659, 0.6665, 0.0554], ["Ga", 0.3324, 1.0, 0.0561], ["Ga", 0.1652, 0.167, 0.0546], ["Ga", 0.3338, 0.5001, 0.055], ["Ga", 0.5002, 0.8331, 0.0546], ["Ga", 0.5013, 0.3329, 0.0554], ["Ga", 0.6662, 0.6679, 0.0544], ["Ga", 0.833, 0.0002, 0.0537], ["Ga", 0.6672, 0.1677, 0.0545], ["Ga", 0.8328, 0.4995, 0.0553], ["Ga", 0.9996, 0.8341, 0.055], ["Ga", 0.0005, 0.333, 0.0543], ["N", 0.0, 0.5, 0.0685], ["N", 0.1667, 0.8333, 0.0685], ["N", 0.0, 0.0, 0.0685], ["N", 0.1667, 0.3333, 0.0685], ["N", 0.3333, 0.6667, 0.0685], ["N", 0.3333, 0.1667, 0.0685], ["N", 0.5, 0.5, 0.0685], ["N", 0.6667, 0.8333, 0.0685], ["N", 0.5, 0.0, 0.0685], ["N", 0.6667, 0.3333, 0.0685], ["N", 0.8333, 0.6667, 0.0685], ["N", 0.8333, 0.1667, 0.0685], ["Ga", 0.0, 0.5, 0.1099], ["Ga", 0.1667, 0.8333, 0.1099], ["Ga", 0.0, 0.0, 0.1099], ["Ga", 0.1667, 0.3333, 0.1099], ["Ga", 0.3333, 0.6667, 0.1099], ["Ga", 0.3333, 0.1667, 0.1099], ["Ga", 0.5, 0.5, 0.1099], ["Ga", 0.6667, 0.8333, 0.1099], ["Ga", 0.5, 0.0, 0.1099], ["Ga", 0.6667, 0.3333, 0.1099], ["Ga", 0.8333, 0.6667, 0.1099], ["Ga", 0.8333, 0.1667, 0.1099], ["N", 0.1667, 0.6667, 0.1234], ["N", 0.3333, 1.0, 0.1234], ["N", 0.1667, 0.1667, 0.1234], ["N", 0.3333, 0.5, 0.1234], ["N", 0.5, 0.8333, 0.1234], ["N", 0.5, 0.3333, 0.1234], ["N", 0.6667, 0.6667, 0.1234], ["N", 0.8333, 1.0, 0.1234], ["N", 0.6667, 0.1667, 0.1234], ["N", 0.8333, 0.5, 0.1234], ["N", 0.0, 0.8333, 0.1234], ["N", 1.0, 0.3333, 0.1234], ["Ga", 0.1667, 0.6667, 0.1648], ["Ga", 0.3333, 1.0, 0.1648], ["Ga", 0.1667, 0.1667, 0.1648], ["Ga", 0.3333, 0.5, 0.1648], ["Ga", 0.5, 0.8333, 0.1648], ["Ga", 0.5, 0.3333, 0.1648], ["Ga", 0.6667, 0.6667, 0.1648], ["Ga", 0.8333, 1.0, 0.1648], ["Ga", 0.6667, 0.1667, 0.1648], ["Ga", 0.8333, 0.5, 0.1648], ["Ga", 0.0, 0.8333, 0.1648], ["Ga", 1.0, 0.3333, 0.1648], ["N", 0.0, 0.5, 0.1783], ["N", 0.1667, 0.8333, 0.1783], ["N", 0.0, 0.0, 0.1783], ["N", 0.1667, 0.3333, 0.1783], ["N", 0.3333, 0.6667, 0.1783], ["N", 0.3333, 0.1667, 0.1783], ["N", 0.5, 0.5, 0.1783], ["N", 0.6667, 0.8333, 0.1783], ["N", 0.5, 0.0, 0.1783], ["N", 0.6667, 0.3333, 0.1783], ["N", 0.8333, 0.6667, 0.1783], ["N", 0.8333, 0.1667, 0.1783], ["Ga", 0.0, 0.5, 0.2197], ["Ga", 0.1667, 0.8333, 0.2197], ["Ga", 0.0, 0.0, 0.2197], ["Ga", 0.1667, 0.3333, 0.2197], ["Ga", 0.3333, 0.6667, 0.2197], ["Ga", 0.3333, 0.1667, 0.2197], ["Ga", 0.5, 0.5, 0.2197], ["Ga", 0.6667, 0.8333, 0.2197], ["Ga", 0.5, 0.0, 0.2197], ["Ga", 0.6667, 0.3333, 0.2197], ["Ga", 0.8333, 0.6667, 0.2197], ["Ga", 0.8333, 0.1667, 0.2197], ["N", 0.1667, 0.6667, 0.2333], ["N", 0.3333, 1.0, 0.2333], ["N", 0.1667, 0.1667, 0.2333], ["N", 0.3333, 0.5, 0.2333], ["N", 0.5, 0.8333, 0.2333], ["N", 0.5, 0.3333, 0.2333], ["N", 0.6667, 0.6667, 0.2333], ["N", 0.8333, 1.0, 0.2333], ["N", 0.6667, 0.1667, 0.2333], ["N", 0.8333, 0.5, 0.2333], ["N", 0.0, 0.8333, 0.2333], ["N", 1.0, 0.3333, 0.2333], ["H", 0.3333, 1.0, 0.2548], ["H", 0.1667, 0.1667, 0.2548], ["H", 0.3333, 0.5, 0.2548], ["H", 0.5, 0.8333, 0.2548], ["H", 0.6667, 0.6667, 0.2548], ["H", 0.6667, 0.1667, 0.2548], ["H", 0.8333, 0.5, 0.2548], ["H", 0.0, 0.8333, 0.2548], ["H", 1.0, 0.3333, 0.2548], ["N", 0.6517, 0.4923, 0.9092], ["N", 0.803, 0.6668, 0.705], ["N", 0.999, 0.9668, 0.9582], ["N", 0.1577, 0.296, 0.8637], ["N", 0.3184, 0.1548, 0.9619], ["N", 0.3705, 0.2183, 0.8634], ["N", 0.3661, 0.3051, 0.6701], ["N", 0.7128, 0.3568, 0.9593], ["Si", 0.9923, 0.9924, 0.923], ["N", 0.0987, 0.5408, 0.6353], ["Si", 0.1326, 0.8583, 0.8261], ["Si", 0.1133, 0.4302, 0.8328], ["N", 0.3032, 0.9375, 0.7524], ["Si", 0.8289, 0.7851, 0.7308], ["Si", 0.2925, 0.5202, 0.9388], ["Si", 0.4788, 0.9969, 0.8969], ["N", 0.1594, 0.0217, 0.8234], ["N", 0.4001, 0.6923, 0.7204], ["Si", 0.5542, 0.762, 0.703], ["Al", 0.1166, 0.8404, 0.7413], ["Al", 0.4113, 0.9083, 0.6756], ["N", 0.8383, 0.1944, 0.9573], ["Si", 0.7581, 0.2252, 0.8872], ["N", 0.7139, 0.4724, 0.7812], ["N", 0.8814, 0.0181, 0.6911], ["N", 0.2416, 0.3731, 0.9599], ["N", 0.0083, 0.0188, 0.6352], ["N", 0.3638, 0.0526, 0.9121], ["Si", 0.4431, 0.8458, 0.9468], ["N", 0.0264, 0.6591, 0.759], ["N", 0.309, 0.1929, 0.7737], ["Si", 0.405, 0.6377, 0.8051], ["Si", 0.6244, 0.5609, 0.6998], ["Si", 0.743, 0.9939, 0.7126], ["Si", 0.6371, 0.2954, 0.7936], ["Al", 0.0341, 0.417, 0.6735], ["N", 0.2989, 0.6703, 0.9562], ["N", 0.516, 0.4535, 0.9628], ["Si", 0.5004, 0.4911, 0.9027], ["Si", 0.9354, 0.0968, 0.6565], ["N", 0.114, 0.8449, 0.8629], ["N", 0.4222, 0.0782, 0.6792], ["N", 0.9788, 0.8316, 0.9135], ["N", 0.4529, 0.594, 0.9212], ["N", 0.5932, 0.92, 0.6849], ["N", 0.3117, 0.681, 0.7788], ["Si", 0.9359, 0.3209, 0.7931], ["Si", 0.317, 0.164, 0.8975], ["N", 0.9557, 0.544, 0.6755], ["N", 0.5026, 0.9832, 0.6361], ["Si", 0.6597, 0.3901, 0.7428], ["N", 0.7982, 0.7172, 0.7655], ["N", 0.9927, 0.3525, 0.76], ["Si", 0.0542, 0.4916, 0.8967], ["Si", 0.2285, 0.3345, 0.6619], ["Si", 0.6556, 0.1055, 0.7668], ["N", 0.572, 0.2772, 0.6335], ["N", 0.836, 0.1543, 0.8679], ["N", 0.2404, 0.3819, 0.6275], ["N", 0.0937, 0.6529, 0.9105], ["Si", 0.3821, 0.1213, 0.7518], ["Al", 0.1325, 0.6553, 0.7914], ["N", 0.43, 0.8385, 0.9109], ["N", 0.2578, 0.501, 0.6737], ["N", 0.0979, 0.1885, 0.7287], ["Si", 0.5341, 0.3888, 0.6521], ["N", 0.9832, 0.7026, 0.8125], ["N", 0.8041, 0.1116, 0.6391], ["Si", 0.3257, 0.1527, 0.6885], ["N", 0.1005, 0.4767, 0.7143], ["N", 0.507, 0.6086, 0.782], ["N", 0.8823, 0.596, 0.8719], ["N", 0.3484, 0.1915, 0.7234], ["N", 0.6657, 0.8278, 0.8819], ["Si", 0.7566, 0.4579, 0.889], ["N", 0.526, 0.9809, 0.7888], ["Si", 0.106, 0.3467, 0.7364], ["Al", 0.5458, 0.7053, 0.8578], ["Al", 0.97, 0.5694, 0.8409], ["N", 0.8616, 0.0261, 0.9153], ["N", 0.5664, 0.2185, 0.759], ["Al", 0.0967, 0.0046, 0.8602], ["N", 0.6741, 0.3031, 0.8699], ["N", 0.0034, 0.9066, 0.7308], ["N", 0.2886, 0.4789, 0.8236], ["Si", 0.3264, 0.3982, 0.8507], ["Si", 0.3617, 0.3216, 0.9523], ["N", 0.0109, 0.5022, 0.9601], ["Si", 0.9752, 0.1707, 0.8485], ["N", 0.148, 0.8244, 0.9582], ["Si", 0.6477, 0.9643, 0.6469], ["N", 0.1016, 0.8092, 0.6379], ["N", 0.7998, 0.4256, 0.7239], ["N", 0.6207, 0.8812, 0.951], ["N", 0.8356, 0.6647, 0.9615], ["Si", 0.7444, 0.0533, 0.936], ["N", 0.4779, 0.7612, 0.8304], ["N", 0.4334, 0.974, 0.9631], ["N", 0.0688, 0.4981, 0.861], ["N", 0.2937, 0.0802, 0.6306], ["N", 0.5566, 0.5252, 0.6311], ["Si", 0.0966, 0.6752, 0.6569], ["Si", 0.3622, 0.8667, 0.7782], ["Al", 0.6869, 0.5008, 0.9485], ["N", 0.3533, 0.3263, 0.9128], ["N", 0.9349, 0.0052, 0.8566], ["Si", 0.1304, 0.6608, 0.9462], ["Al", 0.5663, 0.78, 0.9145], ["Si", 0.5132, 0.1981, 0.8531], ["N", 0.2408, 0.7399, 0.6813], ["N", 0.0246, 0.4882, 0.8095], ["Si", 0.3194, 0.0143, 0.9481], ["N", 0.578, 0.4875, 0.736], ["Si", 0.454, 0.1113, 0.6436], ["Al", 0.3806, 0.5956, 0.7528], ["Al", 0.9717, 0.4826, 0.7386], ["N", 0.2639, 0.8352, 0.8106], ["N", 0.554, 0.6425, 0.6808], ["N", 0.7565, 0.24, 0.7927], ["N", 0.1581, 0.4304, 0.9123], ["N", 0.6952, 0.8246, 0.7257], ["Si", 0.5447, 0.664, 0.6437], ["Si", 0.6286, 0.5798, 0.7681], ["Si", 0.9769, 0.8048, 0.9498], ["N", 0.1357, 0.1115, 0.9019], ["N", 0.0521, 0.2585, 0.6688], ["N", 0.2735, 0.4119, 0.7483], ["N", 0.483, 0.0292, 0.8601], ["Si", 0.262, 0.2545, 0.7447], ["N", 0.7233, 0.0853, 0.738], ["N", 0.1493, 0.0365, 0.6828], ["N", 0.6455, 0.4436, 0.6805], ["Si", 0.0185, 0.7372, 0.8899], ["N", 0.0071, 0.2606, 0.8185], ["Al", 0.4598, 0.9179, 0.8281], ["Si", 0.1775, 0.2932, 0.9005], ["Si", 0.2523, 0.5346, 0.6385], ["Si", 0.1321, 0.9796, 0.6472], ["Si", 0.8166, 0.523, 0.6933], ["Si", 0.0338, 0.0417, 0.7075], ["Si", 0.2567, 0.6102, 0.699], ["Al", 0.3169, 0.1579, 0.8098], ["N", 0.6527, 0.0949, 0.91], ["Si", 0.8551, 0.3563, 0.9476], ["N", 0.6674, 0.8304, 0.6338], ["N", 0.4722, 0.5182, 0.8671], ["N", 0.8678, 0.3808, 0.9079], ["N", 0.4018, 0.6741, 0.6299], ["Si", 0.8882, 0.6472, 0.7811], ["N", 0.5084, 0.2331, 0.8179], ["Si", 0.8089, 0.9878, 0.8802]]}, "definitions": "The barrier for holes is the channel's valence edge less the insulator's, and that for electrons is the insulator's conduction edge less the channel's. By our own rule, the glass's valence edge passes over one filled level for every 20 anions, which in oxides usually puts it 0.2 to 0.7 eV under the highest, and with nitrogen can put it further. Its conduction edge passes over up to as many empty levels that are spread over fewer than ten atoms.", "run_times": ["r²SCAN and HSE06 on the channel's crystal (4 atoms): 11 s on 16 vCPUs (Intel Xeon).", "melt, quench and vibrations of the glass with PET-MAD, 6 runs (136 atoms): 3,605 to 3,691 s each on 4 vCPUs (AMD EPYC).", "r²SCAN relaxation of the glass in the DFT code, 5 runs (136 atoms): 85 to 642 s each on 16 vCPUs (AMD EPYC, Intel Xeon).", "levels of the glass in the DFT code, once with HSE06 and twice with dielectric-dependent PBE0, 5 runs (136 atoms): 170 to 253 s each on 16 vCPUs (AMD EPYC).", "r²SCAN relaxation of the glass in the DFT code, with no result: 170 s on 16 vCPUs (AMD EPYC).", "melt and quench of the insulator on the channel with PET-MAD, 10 runs (319 atoms): 1,586 to 2,080 s each on 16 vCPUs (AMD EPYC).", "r²SCAN relaxation of the stack in the DFT code, 10 runs (409 atoms): 298 to 858 s each on 16 vCPUs (Intel Xeon)."]}